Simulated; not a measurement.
{"formula": "Hf3ZrS8", "space_group": "R-3m", "property": "point defect", "of": {"defect": "Fe on Hf's site"}, "method": {"name": "HSE06 supercell at one k-point, with the atoms held where r²SCAN+rVV10 left them after a search in PBEsol, and corrected for its size", "program": "VASP 6.6.1, with our DFT code for the band gap and the permittivities, and pydefect 0.10.1 for the correction", "known_error": "Twelve levels of V to Ni in five semiconductors, none an oxide or halide, lay 0.2 eV too near the valence band on average and up to 0.75."}, "notes": ["Charges from +2 to −4 were calculated, in a supercell of 48 atoms whose images lie 10.3 Å apart. There, at one mean-value k-point, away from Γ, VASP relaxed 34 defect structures with PBEsol, and then, with r²SCAN+rVV10, the best at each charge that the defect held. A relaxation stops, often at its first step in the second functional, once it is predicted to gain under 4 meV more in the first or 8 meV in the second, and that gain is counted. One that runs out of steps may have up to 50 meV left. The size correction (after Kumagai and Oba) uses a static permittivity of 5 to 38 by axis.", "Where Fe has a partly filled d or f shell, its levels are less sure, since its structures and spins come from semilocal functionals, and a hybrid too can misplace such a shell.", "Only the nearest neighbours are listed, so longer bonds may be left out.", "The remaining notes are on the crystal's structure and ground state.", "The gap in r²SCAN+rVV10 is typically 20 to 30% too narrow, by our tests."], "caution": "Some of these results are doubtful; see the notes after them.", "values": {"host_band_gap_eV": 1.7, "stable_charges": [1, -1, -2], "further_charges_may_be_stable": true, "transition_levels": [{"charges": "+1/-1", "above_valence_band_eV": 0.18, "below_conduction_band_eV": 1.52}, {"charges": "-1/-2", "above_valence_band_eV": 1.36, "below_conduction_band_eV": 0.34}]}, "structure": {"cell": {"a": 7.289, "c": 18.011}, "sites": [["Hf", "9d", 0.5, 0, 0.5], ["Zr", "3b", 0, 0, 0.5], ["S", "6c", 0, 0, 0.2463], ["S", "18h", 0.1653, 0.8347, 0.0868]], "relaxed_in": "r²SCAN+rVV10", "starting_structure": "a calculated one from the Alexandria database"}, "ground_state": {"method": "r²SCAN+rVV10", "program": "our DFT code", "energy_above_hull_meV_per_atom": 8, "magnetic_order": "none"}, "notes_on_the_results": {"notes": ["VASP then ran HSE06 on four of the defect's structures and on the perfect cell, with the atoms held. Those are the states that were stable in r²SCAN or might become so, with any other spin that lay lowest in PBEsol but that neither of the two could hold, and the hybrid hasn't tested any other charge. The valence-band top is the perfect cell's highest level, moved by r²SCAN's step from its k-point to the true top, and the gap of 1.7 eV is HSE06's by our DFT code. These values leave out spin–orbit coupling, which hardly changes the ground state's gap.", "As the Fermi level rises through the gap, the defect's charge goes from +1 to −1, then −2. (+1/−1) lies 0.18 eV above the valence-band top and 1.52 eV below the conduction-band bottom. It takes more than one electron at once, but there the charge 0 lies 0.03 eV higher, so near that a negative U isn't shown. (−1/−2) lies 1.36 eV above the valence-band top and 0.34 eV below the conduction-band bottom.", "Counting from the valence-band top, the study from r²SCAN+rVV10's energies, in the same gap, has (+1/0) at 0.38 eV; (0/−1) at 0.58 eV; (−1/−2) at 1.51 eV.", "At a charge of −2, with four unpaired electrons and 94% of the atoms' spin on one Fe, it has 6 S at 2.49 to 2.56 Å, where Hf had 6 S at 2.54 Å. At a charge of −1, with five unpaired electrons and 86% of the atoms' spin on one Fe, it has 6 S at 2.50 Å, where Hf had 6 S at 2.54 Å. At a charge of +1, with three unpaired electrons and 88% of the atoms' spin on one Fe, it has 6 S at 2.34 to 2.40 Å, where Hf had 6 S at 2.54 Å.", "In r²SCAN another spin lay about as low at a charge of 0. The hybrid may not have been run with that spin, so such a charge may be more stable than it seems here."]}, "run_times": {"this_property": ["Our DFT code, r²SCAN single point, 2 runs (12 atoms): 9 s (50 k-points) and 12 s (5×5×5 k-mesh) on 4 vCPUs (AMD EPYC).", "Our DFT code, r²SCAN single point with band energies, 2 runs (12 atoms, 50 k-points): 11 s (bands at 11 k-points) and 16 s (bands at 33 k-points) on 4 vCPUs (AMD EPYC).", "Our DFT code, HSE06 single point with band energies (12 atoms, 4×4×4 k-mesh, bands at 1 k-point): 67 s on 16 vCPUs (AMD EPYC).", "Our DFT code, r²SCAN single point with band energies (12 atoms, 4×4×4 k-mesh, bands at 4 k-points): 7 s on 4 vCPUs (AMD EPYC).", "Our DFT code, r²SCAN DFPT Γ-point phonons, permittivity and Born charges with their ground state (12 atoms, 108 k-points, 6×6×6 k-mesh for the density and further k-points of its own for the field's response): 78 s on 16 vCPUs (AMD EPYC).", "pydefect, finite-size charge corrections, 40 runs: 2 to 4 s each on 4 vCPUs, summing to 1.9 min.", "Its runs, timed or not, include those on the perfect crystal, and the semilocal search for the defect's structures."]}}